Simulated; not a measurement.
{"material": "amorphous Nb₀.₈Si₀.₂O₂.₄ on Si", "family": "amorphous insulators on silicon, germanium and other cubic channels", "design": {"channel": "Si", "host": "Nb", "guest": "Si", "share": 0.2, "nitrogen": 0}, "what": "one cell of amorphous Nb₀.₈Si₀.₂O₂.₄", "formula": "Nb24O72Si6", "method": "Quenched from the melt with the learned potential PET-MAD, which also gave the vibrations, and relaxed with its cell in r²SCAN (our DFT code). The gap with vibrations is from one snapshot, so its difference from the gap at rest is noisy. A gap is at Γ. It passes over one filled level for every 20 anions, and up to as many empty ones that are spread over fewer than ten atoms. Our DFT code is version 0.2.0, and VASP is version 6.6.1, in our patched build r10. PET-MAD gives forces in two ways, as the gradient of its energy and by a quicker direct prediction, which needn't agree with it. This cell was quenched with the gradient, and the glasses in the method's own check against measurements with the direct forces. The optical permittivity is from r²SCAN in VASP.", "check_against_measurements": {"summary": "This method failed its check, against internal photoemission from one group on 12 channels and photoemission from seven groups on silicon. Between channels, a change in the insulator's conduction edge over the channel's valence edge was 0.68 eV off (root mean square), where 0.5 was allowed and predicting no change gives 0.70. A change of insulator was 0.69 eV off for electrons, against 0.64, and 0.87 for holes, against 0.92. Without silica, both were about twice as far off as predicting no change. Against internal photoemission, the conduction edges of insulators other than silica lay 0.5 eV too low on silicon, on average, and 0.5 eV too high on germanium. Barriers for holes were 0.7 eV too high on average, and Al₂O₃'s and HfO₂'s on silicon 0.9 to 2.3 eV too high. Nine of the alloy channels weren't compared, SiGe among them. The channel's gap, which the barrier for electrons subtracts, is unchecked, as are the density, the permittivity and the bonds.", "properties": {}}, "caveats": ["By our own rule, a cell is partly crystallised if its cations' strongest Bragg peak is over half a perfect crystal's. Glassy ones have 0.15 to 0.4 of it, and some lie between.", "The hybrid's gaps of these glasses can miss those of real films by about 2 eV either way. Silica's is 9.9 eV against a measured 8.9 (Afanas'ev and Stesmans, 2000)."], "quench_ps": 14.1, "partly_crystallised": false, "density_g_cm3": 3.378, "optical_permittivity_zz": 3.47, "gap_ev": {"r2scan": 3.616, "hse06": 4.657, "dielectric_dependent_pbe0": 5.778, "dielectric_dependent_pbe0_with_vibrations": 5.463}, "cations": {"Nb": {"anions_around": 5.167, "median_bond_angstrom": 1.928}, "Si": {"anions_around": 4.0, "median_bond_angstrom": 1.623}}, "largest_force_left_ev_angstrom": 0.029, "structure_from_learned_potential": {"lattice_angstrom": [[12.021, 0.0, 0.0], [0.0, 12.021, 0.0], [0.0, 0.0, 12.021]], "sites_fractional": [["O", 0.1177, 0.3261, 0.0837], ["O", 0.3047, 0.2074, 0.5867], ["O", 0.3306, 0.2498, 0.1296], ["O", 0.7702, 0.1491, 0.6593], ["Si", 0.54, 0.7613, 0.1279], ["O", 0.1095, 0.5201, 0.9328], ["O", 0.5409, 0.8304, 0.5501], ["O", 0.3626, 0.0433, 0.1846], ["O", 0.2285, 0.6538, 0.5118], ["Si", 0.3376, 0.425, 0.7997], ["Nb", 0.5226, 0.0545, 0.8784], ["Nb", 0.9118, 0.1555, 0.5667], ["O", 0.7952, 0.2461, 0.1484], ["O", 0.212, 0.8909, 0.1667], ["Nb", 0.1954, 0.2724, 0.4872], ["O", 0.1812, 0.2634, 0.3355], ["O", 0.4712, 0.122, 0.0121], ["Nb", 0.5323, 0.5346, 0.315], ["O", 0.004, 0.9843, 0.9071], ["O", 0.3974, 0.5105, 0.8847], ["O", 0.6282, 0.6311, 0.4227], ["O", 0.53, 0.6582, 0.2131], ["O", 0.3729, 0.9412, 0.5824], ["O", 0.5364, 0.2309, 0.5514], ["Nb", 0.8854, 0.8666, 0.6493], ["O", 0.5983, 0.9707, 0.7113], ["Nb", 0.0968, 0.3489, 0.9269], ["Nb", 0.249, 0.6104, 0.346], ["O", 0.8512, 0.863, 0.8042], ["O", 0.377, 0.2928, 0.3839], ["O", 0.4578, 0.7343, 0.7446], ["O", 0.1839, 0.4188, 0.5223], ["O", 0.2901, 0.4976, 0.6968], ["O", 0.6793, 0.0607, 0.9026], ["Si", 0.4245, 0.151, 0.1367], ["Nb", 0.4517, 0.9325, 0.4423], ["O", 0.9786, 0.8473, 0.2131], ["Nb", 0.8146, 0.1513, 0.2664], ["Nb", 0.5441, 0.2381, 0.3831], ["Si", 0.9318, 0.8698, 0.9133], ["O", 0.4681, 0.9107, 0.8703], ["O", 0.3409, 0.8924, 0.3394], ["Nb", 0.8065, 0.5327, 0.1505], ["O", 0.8683, 0.1147, 0.4335], ["O", 0.4092, 0.0705, 0.7505], ["Si", 0.9877, 0.1157, 0.9287], ["Nb", 0.1126, 0.7707, 0.2027], ["Nb", 0.4439, 0.6609, 0.8789], ["Nb", 0.6665, 0.7776, 0.44], ["O", 0.014, 0.5401, 0.5804], ["O", 0.8009, 0.0043, 0.2157], ["O", 0.4336, 0.4409, 0.2235], ["O", 0.9433, 0.3513, 0.9719], ["O", 0.5693, 0.1876, 0.7833], ["O", 0.0376, 0.3939, 0.7628], ["O", 0.7626, 0.5269, 0.9961], ["O", 0.595, 0.5669, 0.8285], ["O", 0.5147, 0.1969, 0.2263], ["O", 0.5712, 0.8692, 0.353], ["O", 0.427, 0.3423, 0.7428], ["O", 0.5724, 0.3911, 0.3853], ["O", 0.9932, 0.778, 0.6232], ["Nb", 0.9657, 0.2904, 0.1281], ["Nb", 0.1713, 0.5677, 0.6204], ["O", 0.8592, 0.8619, 0.0249], ["Si", 0.3392, 0.9132, 0.2042], ["O", 0.2179, 0.4747, 0.2749], ["O", 0.847, 0.6754, 0.1674], ["O", 0.1424, 0.6506, 0.749], ["O", 0.7187, 0.3365, 0.8349], ["O", 0.4849, 0.0764, 0.4185], ["O", 0.1103, 0.6876, 0.0759], ["O", 0.779, 0.8035, 0.3335], ["O", 0.8242, 0.5317, 0.7439], ["O", 0.0887, 0.1941, 0.8838], ["O", 0.9243, 0.4386, 0.1874], ["O", 0.9457, 0.0143, 0.6263], ["O", 0.6865, 0.5022, 0.2338], ["O", 0.2469, 0.3546, 0.8661], ["O", 0.2948, 0.7049, 0.9172], ["Nb", 0.7327, 0.1768, 0.8043], ["Nb", 0.4744, 0.8931, 0.6964], ["O", 0.6917, 0.196, 0.357], ["O", 0.6619, 0.8186, 0.1341], ["O", 0.1, 0.6786, 0.3299], ["O", 0.0204, 0.7691, 0.8979], ["Nb", 0.8149, 0.8465, 0.1801], ["O", 0.8812, 0.3227, 0.5902], ["Nb", 0.7197, 0.4906, 0.8532], ["Nb", 0.9344, 0.4431, 0.668], ["O", 0.4385, 0.8486, 0.1408], ["Nb", 0.1388, 0.6663, 0.9133], ["O", 0.5249, 0.7077, 0.0019], ["O", 0.9717, 0.1422, 0.0587], ["O", 0.065, 0.2045, 0.5435], ["O", 0.4034, 0.5767, 0.3938], ["Nb", 0.3104, 0.3453, 0.2534], ["O", 0.962, 0.2122, 0.268], ["O", 0.7646, 0.8166, 0.5616], ["O", 0.8783, 0.1556, 0.8579], ["Nb", 0.4403, 0.2066, 0.6679], ["O", 0.2839, 0.6991, 0.2334]]}, "structure_after_r2scan": {"lattice_angstrom": [[12.114, -0.049, 0.284], [-0.049, 11.973, 0.003], [0.284, 0.003, 12.038]], "sites_fractional": [["O", 0.1153, 0.3264, 0.0687], ["O", 0.3069, 0.2013, 0.5998], ["O", 0.3249, 0.2481, 0.1358], ["O", 0.7758, 0.1554, 0.6606], ["Si", 0.5388, 0.7614, 0.1299], ["O", 0.0983, 0.5243, 0.9298], ["O", 0.5416, 0.8319, 0.5545], ["O", 0.363, 0.044, 0.2029], ["O", 0.2309, 0.6572, 0.506], ["Si", 0.341, 0.4315, 0.7889], ["Nb", 0.5233, 0.052, 0.887], ["Nb", 0.9165, 0.1557, 0.5601], ["O", 0.7941, 0.2435, 0.1486], ["O", 0.2145, 0.8948, 0.1788], ["Nb", 0.2059, 0.268, 0.4925], ["O", 0.1837, 0.2682, 0.3421], ["O", 0.4715, 0.1201, 0.023], ["Nb", 0.5355, 0.5364, 0.3206], ["O", 0.0031, 0.986, 0.8984], ["O", 0.3946, 0.5105, 0.8821], ["O", 0.6254, 0.6282, 0.4262], ["O", 0.5316, 0.6594, 0.2175], ["O", 0.3747, 0.9407, 0.5916], ["O", 0.5363, 0.2208, 0.5565], ["Nb", 0.8825, 0.8631, 0.6457], ["O", 0.6003, 0.9727, 0.7105], ["Nb", 0.0901, 0.3518, 0.9138], ["Nb", 0.2525, 0.6142, 0.338], ["O", 0.8517, 0.8616, 0.8027], ["O", 0.3713, 0.2917, 0.4019], ["O", 0.464, 0.7342, 0.7482], ["O", 0.1888, 0.4115, 0.5366], ["O", 0.3089, 0.5087, 0.6854], ["O", 0.6766, 0.057, 0.9045], ["Si", 0.4198, 0.1519, 0.1461], ["Nb", 0.4512, 0.9285, 0.4475], ["O", 0.9755, 0.8436, 0.2089], ["Nb", 0.8127, 0.1505, 0.265], ["Nb", 0.5401, 0.2379, 0.3912], ["Si", 0.932, 0.8705, 0.9071], ["O", 0.4729, 0.9062, 0.8782], ["O", 0.3415, 0.8824, 0.3495], ["Nb", 0.8042, 0.5303, 0.1429], ["O", 0.8667, 0.1191, 0.43], ["O", 0.4097, 0.0637, 0.7629], ["Si", 0.983, 0.1171, 0.9232], ["Nb", 0.1111, 0.7751, 0.2023], ["Nb", 0.4426, 0.6619, 0.8823], ["Nb", 0.666, 0.776, 0.4438], ["O", 0.0256, 0.5443, 0.5756], ["O", 0.7996, 0.0021, 0.2147], ["O", 0.4412, 0.4373, 0.2303], ["O", 0.9392, 0.3497, 0.97], ["O", 0.5688, 0.1839, 0.7898], ["O", 0.0277, 0.3989, 0.7587], ["O", 0.7661, 0.5268, 0.9891], ["O", 0.5953, 0.5685, 0.8327], ["O", 0.5009, 0.2088, 0.2348], ["O", 0.5724, 0.8667, 0.3574], ["O", 0.4305, 0.3407, 0.7435], ["O", 0.568, 0.3914, 0.3947], ["O", 0.992, 0.7774, 0.6187], ["Nb", 0.9682, 0.2916, 0.1235], ["Nb", 0.1813, 0.5687, 0.6177], ["O", 0.86, 0.8638, 0.0223], ["Si", 0.3406, 0.9118, 0.2161], ["O", 0.226, 0.4728, 0.2762], ["O", 0.8417, 0.674, 0.1607], ["O", 0.1499, 0.6524, 0.7456], ["O", 0.7181, 0.3377, 0.8333], ["O", 0.4802, 0.0733, 0.418], ["O", 0.114, 0.6951, 0.073], ["O", 0.7763, 0.8006, 0.3315], ["O", 0.8219, 0.5336, 0.7325], ["O", 0.0826, 0.1965, 0.8713], ["O", 0.9207, 0.439, 0.1808], ["O", 0.9396, 0.0107, 0.6166], ["O", 0.6822, 0.4984, 0.2285], ["O", 0.2377, 0.3647, 0.8445], ["O", 0.2932, 0.706, 0.9149], ["Nb", 0.7313, 0.1779, 0.8052], ["Nb", 0.4762, 0.8957, 0.7028], ["O", 0.6853, 0.1934, 0.3556], ["O", 0.661, 0.8184, 0.1327], ["O", 0.104, 0.6825, 0.3289], ["O", 0.0192, 0.7688, 0.8938], ["Nb", 0.8114, 0.8451, 0.1763], ["O", 0.8921, 0.324, 0.5793], ["Nb", 0.7194, 0.4932, 0.8488], ["Nb", 0.9366, 0.4475, 0.657], ["O", 0.442, 0.8531, 0.1473], ["Nb", 0.1372, 0.6687, 0.9101], ["O", 0.5188, 0.706, 0.007], ["O", 0.9714, 0.1418, 0.0545], ["O", 0.0726, 0.1947, 0.5419], ["O", 0.4013, 0.5815, 0.391], ["Nb", 0.319, 0.3432, 0.2621], ["O", 0.9587, 0.2151, 0.2633], ["O", 0.7642, 0.8091, 0.5611], ["O", 0.8722, 0.1549, 0.8607], ["Nb", 0.4375, 0.2001, 0.6758], ["O", 0.2894, 0.6969, 0.221]]}, "run_times": ["r²SCAN and HSE06 on the channel's crystal in our DFT code (8 atoms): 26 s on 16 vCPUs (Intel Xeon).", "melt and quench of the insulator on the channel with PET-MAD, 10 runs (223 atoms): 582 to 1,445 s each on 16 vCPUs (AMD EPYC, Intel Xeon).", "r²SCAN relaxation of the stack in our DFT code, 10 runs (223 atoms): 152 to 342 s each on 16 vCPUs (AMD EPYC, Intel Xeon).", "melt, quench and vibrations of the glass with PET-MAD, on its energy's gradient, 6 runs (102 atoms): 3,851 to 4,042 s each on 4 vCPUs (AMD EPYC).", "r²SCAN relaxation of the glass in our DFT code, 6 runs (102 atoms): 176 to 1,251 s each on 16 vCPUs (AMD EPYC, Intel Xeon).", "levels of the glass in our DFT code, once with HSE06 and twice with dielectric-dependent PBE0, 6 runs (102 atoms): 224 to 452 s each on 16 vCPUs (AMD EPYC, Intel Xeon)."]}